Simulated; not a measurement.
{"property": "core-level binding energies and their shifts (XPS)", "surface": "bare monoclinic ZrO₂(-111)", "species": "SiH(NMe2)3 (tris(dimethylamino)silane), adsorbed whole. 2 of its N are each bonded to 1 Zr of the surface; its Si is bonded to 1 O of the surface.", "structure_from": "r²SCAN+rVV10 in our DFT code relaxed it, after a search with a learned potential. It's the lowest structure found in which the adsorbate stays whole, and its reactions, which may lead lower, weren't searched for. In that functional it lies at -1.88 eV from the clean slab and the free adsorbate.", "series": ["Core levels after adsorption of the dimethylaminosilanes on bare monoclinic ZrO₂(-111), changing the number of amino groups", "Core levels after adsorption of SiH(NMe2)3 on bare oxides, changing the oxide", "Core levels after adsorption of SiH(NMe2)3 on monoclinic ZrO₂(-111), changing how the surface is ended"], "slab": "The slab was cut from the bulk crystal, with 3 trilayers, of which the lowest is held. Its back is bare and relaxed. Here its cell has 72 O, 36 Zr, Si, 19 H, 6 C and 3 N in all, on 1.33 nm², which makes 0.75 of the added species per nm².", "definition": "A binding energy is the energy that takes one electron out of that atom's core shell, with the other electrons relaxed and the nuclei held, as in the main line of an X-ray photoelectron spectrum (XPS). It counts from the clean face's vacuum level, with the substrate's own lines held where they are on the clean face, as spectra are aligned in practice. A measured spectrum counts from the sample's Fermi level, and so lies several eV lower, so it's the distances between the lines here, the substrate's included, that compare with one. A shift is this line less the other, so that a positive one is a higher binding energy. Its initial-state part is the change in the depth of the shell's Kohn–Sham level without a hole, and its final-state part is the rest, which is negative where the hole is better screened. Satellites, multiplets and vibrations are left out.", "method": "Plane-wave PAW DFT in VASP 6.6.1, in r²SCAN, HSE06 and PBEsol, all on that one structure, with a cutoff of 450 eV, real-space projectors, Gaussian smearing of 0.05 eV, the Γ point, and the Coulomb kernel cut off across the vacuum. The PAW files are O, Zr_sv, Si_GW, H, C and N_GW. Each energy is the difference of two self-consistent total energies, with and without the hole (ΔSCF). The hole is spherical and has no spin, and the rest of the core is frozen. The runs have no spin. The electron leaves the slab. Our own classical correction turns the thin slab, with a hole in every cell, into a thick solid with one hole. It treats the hole as a charge in a layered dielectric (after Komsa and Pasquarello, Phys. Rev. Lett. 110, 095505, 2013), whose permittivity is the slab's own answer to a field in r²SCAN. With a hole the bands' fillings are held, with few or no empty bands, so VASP's warnings of too few bands and of their order are expected. The energy is minimised until a step gains under 3 meV, or for at most 16 steps (twice, if those still gain over 30), in PBEsol from the ground state's orbitals, and then in each other functional from the last one's. That aims at the state which grows out of the ground state, though where the hole pulls an empty level down, electrons can drift into it. Charges are Bader's, from critic2, and count the hole's own. They're only a rough guide to a shift, since a hole makes its atom's basin swell, and the border between two atoms of one element moves easily. So a species' gain of Bader electrons overstates what the hole draws from the slab, most of all where its atom is bonded to the surface. A bond here is a distance within about 0.4 Å of the sum of two covalent radii.", "scale": "The calculation gives only differences, so each functional is made to match one measured line of each element, which no shift depends on: Si 2p3/2 at 107.1 eV in SiH4 gas (our estimate from the 107.3 eV that Ozaki et al., 2016 give for Si 2p, which we take for the doublet's centre); N 1s at 405.52 eV in NH3 gas (as given by Jana and Herbert, 2023); C 1s at 290.84 eV in CH4 gas (as given by Wang and Chong, 2025); Zr 3d5/2 at 178.8 eV from the Fermi level in zirconium (as given by the X-Ray Data Booklet), with HSE06 made to match r²SCAN on ZrCl4 gas instead; O 1s at 539.9 eV in H2O gas (as given by Ozaki et al., 2016). ", "known_errors": "Our lab check was on OH, water and small molecules on oxides, half of them on TiO₂. r²SCAN missed 14 measured shifts between two lines of one element in one sample by 0.30 eV on average, or 11% of their mean size (HSE06 by 0.31 eV and PBEsol by 0.29 eV), and by 1.1 at most, and had the right sign in 14 of the 14 of 0.2 eV or more. It missed 4 distances between lines of unlike elements by 0.34 eV on average, or 0.16% (HSE06 by 0.26 eV and PBEsol by 0.53 eV), and by 0.5 at most. That met our own marks. It had no case like this one, with such a species on this sort of substrate, so these values' errors may be larger. A transition metal's own line in a compound is less sure: r²SCAN missed 6 measured shifts of Ti, Cr, Fe and Co between gases by 0.45 eV on average, or 18% (HSE06 by 0.30 eV). The scale of Zr is set in a metallic crystal, and carries over to other materials less well. On such scales r²SCAN's binding energies of gases were off from measurements by -0.1 to +0.1 eV for Sn, -1.2 to -0.3 eV for Ti, -1.1 to -0.3 eV for Cr, +0.3 to +0.4 eV for Fe and +0.2 to +0.9 eV for Co (at most 0.3%), and no other element was tested. A distance between such a line and another element's has that error too, and shifts between like compounds should be surer. On the molecules by which we chose the PAW files, r²SCAN's shifts differed on average from those of all-electron PySCF, whose whole core relaxes, by 0.18 eV for Si (7%; 6 molecules; 0.11 eV in the final-state part alone), 0.04 eV for N (1%; 8 molecules; 0.02 eV in the final-state part alone), 0.05 eV for C (1%; 10 molecules; 0.03 eV in the final-state part alone), 0.05 eV for Zr (2%; 4 molecules; 0.05 eV in the final-state part alone) and 0.03 eV for O (2%; 8 molecules; 0.05 eV in the final-state part alone). In tests on a few insulators and semiconductors, a line moved by 0.03 eV on average and 0.16 at most with the holes twice as far apart, at the same coverage (21 holes, in PBEsol); by 0.03 eV on average and 0.10 at most with a thicker slab (9 holes, in PBEsol); by 0.01 eV on average and 0.08 at most with a finer k-mesh (15 holes, in PBEsol); by 0.03 eV on average and 0.13 at most with a cutoff of 600 eV and exact projectors (9 holes, in r²SCAN). Between our thin slabs of one compound, the distance of the substrate's own lines from each other varies by up to about 0.4 eV (0.7 in SrTiO₃). No shift of a surface species from a free molecule was checked against measurements, and such a one also has the error of the face's vacuum level. The lines are for this coverage, and include the field of the species in the other cells. In three PBEsol tests outside metals, a quarter of the coverage moved a line by 0.14 to 0.37 eV, or 14 to 27% of the species' change to the vacuum level. A line also depends on its structure: bonds 0.02 Å shorter moved one molecule's Hf 4f by 0.22 eV.", "substrate": {"about": "Its own lines are of a hole on one atom near the clean slab's middle, which is only 4 Å under its outermost atoms, moved by their initial-state shifts to the mean of that element's atoms there.", "binding_energy_eV": {"Zr 3d5/2": {"r²SCAN": 186.73, "HSE06": 186.76, "PBEsol": 186.43}, "O 1s": {"r²SCAN": 535.15, "HSE06": 535.18, "PBEsol": 535.34}}, "standard_deviation_of_those_atoms'_levels_in_r²SCAN_eV": {"Zr": 0.09, "O": 0.29}, "electronic_permittivity_in_the_slab's_middle_in_r²SCAN": 4.9, "change_of_the_vacuum_level_from_the_clean_face's_in_r²SCAN_eV": -0.42}, "lines": [{"line": "Si 2p3/2", "atom": "Si1", "which_is": "Si in SiH(NMe2)3, bonded to H and 3 N, and to O of the surface", "atoms_like_it_with_itself": 1, "bond_lengths_ang": {"H": [1.5], "N": [1.73, 1.96, 2.0], "surface O": [1.7]}, "height_over_the_clean_face's_outermost_heavy_atom_ang": 1.5, "binding_energy_eV": {"r²SCAN": 105.94, "HSE06": 106.02, "PBEsol": 105.84}, "shifts": [{"from": "free SiH(NMe2)3's Si bonded to H and 3 N", "eV": {"r²SCAN": -0.22, "HSE06": -0.19, "PBEsol": -0.25}, "initial-state_part_in_r²SCAN_eV": 1.1, "final-state_part_in_r²SCAN_eV": -1.32}], "in_r²SCAN": {"bader_charge_without_and_with_the_hole_e": [2.99, 2.67], "species'_gain_of_bader_electrons_with_the_hole": 0.31, "correction_for_the_hole's_images_already_included_eV": 2.62}}, {"line": "N 1s", "atom": "N2", "which_is": "N in SiH(NMe2)3, bonded to 2 C and Si, and to Zr of the surface", "atoms_like_it_with_itself": 2, "bond_lengths_ang": {"C": [1.47, 1.47], "Si": [2.0], "surface Zr": [2.27]}, "height_over_the_clean_face's_outermost_heavy_atom_ang": 1.4, "binding_energy_eV": {"r²SCAN": 402.93, "HSE06": 403.0, "PBEsol": 403.12}, "shifts": [{"from": "free SiH(NMe2)3's N bonded to 2 C and Si", "eV": {"r²SCAN": -0.82, "HSE06": -0.8, "PBEsol": -0.8}, "initial-state_part_in_r²SCAN_eV": 0.77, "final-state_part_in_r²SCAN_eV": -1.59}], "in_r²SCAN": {"bader_charge_without_and_with_the_hole_e": [-1.4, -1.28], "species'_gain_of_bader_electrons_with_the_hole": 0.23, "range_of_the_like_atoms'_initial-state_shifts_from_this_one_eV": [0.0, 0.25], "correction_for_the_hole's_images_already_included_eV": 2.6}}, {"line": "C 1s", "atom": "C3", "which_is": "C in SiH(NMe2)3, bonded to 3 H and N", "atoms_like_it_with_itself": 6, "bond_lengths_ang": {"H": [1.09, 1.1, 1.1], "N": [1.44]}, "height_over_the_clean_face's_outermost_heavy_atom_ang": 3.0, "binding_energy_eV": {"r²SCAN": 290.56, "HSE06": 290.59, "PBEsol": 290.52}, "shifts": [{"from": "free SiH(NMe2)3's C bonded to 3 H and N (the one at 291.19 eV in r²SCAN, 1.45 Å from its heavy neighbour)", "eV": {"r²SCAN": -0.63, "HSE06": -0.61, "PBEsol": -0.65}, "initial-state_part_in_r²SCAN_eV": 0.35, "final-state_part_in_r²SCAN_eV": -0.98}], "in_r²SCAN": {"bader_charge_without_and_with_the_hole_e": [0.4, -0.73], "species'_gain_of_bader_electrons_with_the_hole": 0.12, "range_of_the_like_atoms'_initial-state_shifts_from_this_one_eV": [-0.17, 0.33], "correction_for_the_hole's_images_already_included_eV": 2.84}}, {"line": "N 1s", "atom": "N4", "which_is": "N in SiH(NMe2)3, bonded to 2 C and Si", "atoms_like_it_with_itself": 1, "bond_lengths_ang": {"C": [1.44, 1.44], "Si": [1.73]}, "height_over_the_clean_face's_outermost_heavy_atom_ang": 2.9, "binding_energy_eV": {"r²SCAN": 403.02, "HSE06": 403.07, "PBEsol": 403.19}, "shifts": [{"from": "free SiH(NMe2)3's N bonded to 2 C and Si", "eV": {"r²SCAN": -0.71, "HSE06": -0.71, "PBEsol": -0.7}, "initial-state_part_in_r²SCAN_eV": 0.26, "final-state_part_in_r²SCAN_eV": -0.97}], "in_r²SCAN": {"bader_charge_without_and_with_the_hole_e": [-1.54, -1.33], "species'_gain_of_bader_electrons_with_the_hole": 0.16, "correction_for_the_hole's_images_already_included_eV": 2.82}}, {"line": "Zr 3d5/2", "atom": "Zr5", "which_is": "surface Zr bonded to 6 O, and to N of the species", "atoms_like_it_with_itself": 2, "bond_lengths_ang": {"O": [2.09, 2.1, 2.14, 2.2, 2.26, 2.32], "species N": [2.27]}, "height_over_the_clean_face's_outermost_heavy_atom_ang": -0.9, "doubt": "Its energy was slow to settle, probably as electrons drifted into a level that the hole pulls down. So every functional's value may include some or all of that transfer, and a measured line may be split, or lie higher. ", "binding_energy_eV": {"r²SCAN": 186.47, "HSE06": 186.53, "PBEsol": 186.15}, "shifts": [{"from": "the substrate's own line", "eV": {"r²SCAN": -0.26, "HSE06": -0.23, "PBEsol": -0.27}, "initial-state_part_in_r²SCAN_eV": -0.2, "final-state_part_in_r²SCAN_eV": -0.06}], "in_r²SCAN": {"bader_charge_without_and_with_the_hole_e": [2.62, 2.62], "range_of_the_like_atoms'_initial-state_shifts_from_this_one_eV": [0.0, 0.16], "correction_for_the_hole's_images_already_included_eV": 2.39}}, {"line": "O 1s", "atom": "O6", "which_is": "surface O bonded to 2 Zr, and to Si of the species", "atoms_like_it_with_itself": 1, "bond_lengths_ang": {"Zr": [2.14, 2.32], "species Si": [1.7]}, "height_over_the_clean_face's_outermost_heavy_atom_ang": 0.1, "binding_energy_eV": {"r²SCAN": 535.28, "HSE06": 535.26, "PBEsol": 535.43}, "shifts": [{"from": "the substrate's own line", "eV": {"r²SCAN": 0.13, "HSE06": 0.08, "PBEsol": 0.09}, "initial-state_part_in_r²SCAN_eV": -0.38, "final-state_part_in_r²SCAN_eV": 0.51}], "in_r²SCAN": {"bader_charge_without_and_with_the_hole_e": [-1.48, -0.88], "correction_for_the_hole's_images_already_included_eV": 2.45}}], "agreement_of_the_functionals": {"shifts_whose_sign_they_agree_on": 5, "shifts_whose_sign_they_disagree_on": 0, "other_shifts_within_0.1_eV_of_zero_in_one_or_more": 1, "their_mean_span": "0.04 eV, or 8% of the shifts' mean size"}, "clean_face's_top_atoms'_binding_energies_in_r²SCAN_eV": ["O bonded to 2 Zr, 0.0 Å deep: 534.21", "Zr bonded to 6 O, 1.4 Å deep: 186.75", "O bonded to 3 Zr, 0.4 Å deep: 534.88", "Zr bonded to 7 O, 1.4 Å deep: 186.50", "O bonded to 4 Zr, 2.1 Å deep: 535.05", "O bonded to 3 Zr, 0.9 Å deep: 534.73", "O bonded to 3 Zr, 2.5 Å deep: 534.99"], "structure": {"about": "In Å, with z along the outward normal. The atoms with lines are numbered, and the rest of the species and the slab's nearest atoms follow.", "cell_ang": [[11.97, 0.0, 0.0], [-4.981, 11.115, 0.0], [0.0, 0.0, 24.0]], "atoms": ["Si1 0.00 0.00 0.00", "N2 -1.92 -0.57 -0.07", "C3 1.09 -2.09 1.52", "N4 0.48 -0.79 1.46", "Zr5 -1.81 -0.39 -2.33", "O6 0.16 -1.06 -1.32", "H -0.60 1.34 0.32", "C 1.65 2.32 0.23", "N 1.62 1.01 -0.44", "C 2.78 0.26 0.09", "H 1.66 2.21 1.32", "H 0.80 2.94 -0.05", "H 2.58 2.86 -0.03", "H 2.79 -0.76 -0.31", "H 2.71 0.16 1.17", "H 3.72 0.77 -0.14", "C -2.86 0.27 0.68", "C -2.03 -1.93 0.49", "H -2.74 1.32 0.41", "H -2.69 0.17 1.76", "H -3.90 -0.01 0.48", "H -1.79 -1.91 1.56", "H -1.32 -2.60 0.00", "H -3.04 -2.33 0.36", "C 0.29 -0.19 2.76", "H 1.20 -2.51 0.52", "H 0.48 -2.79 2.12", "H 2.09 -2.06 1.98", "H 1.24 -0.04 3.29", "H -0.19 0.79 2.66", "H -0.35 -0.81 3.40", "O -0.75 -1.36 -3.84", "O -0.45 1.21 -2.53", "O -3.53 -0.33 -3.60", "Zr 1.02 -2.17 -2.93", "O -2.85 1.52 -1.96", "O 3.65 1.39 -2.27", "O 2.86 -2.28 -1.92", "O -2.89 -2.36 -2.11", "Zr 1.59 1.74 -2.73", "O 0.42 3.55 -2.52", "Zr -7.89 -0.68 -2.64", "O 2.00 -0.24 -3.38", "O -0.20 -3.77 -2.41", "O -3.46 -5.91 -1.91", "Zr -7.30 3.31 -2.42", "O -5.78 2.42 -1.48", "Zr -2.27 -4.37 -2.63", "Zr -4.77 -1.94 -2.93", "Zr -1.60 3.02 -2.65", "O -6.43 -5.03 -1.45", "O -5.87 -0.11 -2.62", "Zr -4.71 1.59 -2.92", "O 2.73 3.38 -3.57"]}, "run_times": ["the ground state of a slab in VASP, in PBEsol and then r²SCAN and then HSE06, with its answer to a field (137 atoms): 4,527 s on 16 vCPUs (Intel Xeon).", "a core hole of a slab in VASP, in PBEsol and then r²SCAN and then HSE06, 6 runs (137 atoms): 2,046 to 3,604 s each on 16 vCPUs (AMD EPYC, Intel Xeon)."]}